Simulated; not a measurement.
{"formula": "C12H12O3SeW", "space_group": "P-1", "property": "spin–orbit splittings at the band edges", "method": {"name": "r²SCAN with spin–orbit coupling", "program": "dft", "known_error": "In our tests on 11 semiconductors with no atom heavier than tellurium, r²SCAN's split-off energies were typically 5% under the measured ones (in Carrier and Wei, arXiv:cond-mat/0403409), while its gaps are usually too narrow, and its spin splittings have had only one test against measurement (Sakano et al., arXiv:1205.3005)."}, "notes": ["The bands, and so the gap, were made self-consistent with spin–orbit coupling, with no atom moved.", "The crystal has an inversion, which with time reversal keeps every level twofold, so no band's spins are split.", "Coordinates of k are in the reciprocal axes of the conventional cell.", "The remaining notes are on the crystal's structure and ground state.", "In a crystal of molecules, the gap in r²SCAN+rVV10 was typically 35 to 45% narrower than by G₀W₀ in our tests."], "structure": {"cell": {"a": 7.589, "b": 7.6, "c": 12.071, "alpha": 96.86, "beta": 105.52, "gamma": 108.98}, "sites": [["W", "2i", 0.1205, 0.1297, 0.2712], ["H", "2i", -0.0056, 0.6613, 0.9238], ["H", "2i", 0.0969, 0.4201, 0.454], ["H", "2i", 0.1586, 0.3939, 0.7094], ["H", "2i", 0.2444, 0.879, 0.6597], ["H", "2i", 0.2521, 0.5531, 0.291], ["H", "2i", 0.2957, 0.9298, 0.8919], ["H", "2i", 0.2746, 0.2185, 0.5903], ["H", "2i", 0.3133, 0.5173, 0.8553], ["H", "2i", 0.3231, 0.7202, 0.134], ["H", "2i", 0.3548, 0.5134, 0.0717], ["H", "2i", 0.512, 0.2628, 0.9484], ["H", "2i", 0.503, 0.1744, 0.6538], ["C", "2i", 0.0139, 0.6797, 0.8399], ["C", "2i", 0.034, 0.3623, 0.36], ["C", "2i", 0.1163, 0.4333, 0.2734], ["C", "2i", 0.1461, 0.795, 0.7], ["C", "2i", 0.1308, 0.9497, 0.3762], ["C", "2i", 0.1745, 0.8198, 0.823], ["C", "2i", 0.2499, 0.38, 0.7917], ["C", "2i", 0.2824, 0.0998, 0.1721], ["C", "2i", 0.3931, 0.2558, 0.382], ["C", "2i", 0.3941, 0.2305, 0.6678], ["C", "2i", 0.4044, 0.3095, 0.7755], ["C", "2i", 0.4309, 0.6656, 0.1153], ["O", "2i", 0.1347, 0.8475, 0.4397], ["O", "2i", 0.3779, 0.0906, 0.113], ["O", "2i", 0.4461, 0.6731, 0.5553], ["Se", "2i", 0.0744, 0.2174, 0.8675]], "relaxed_in": "r²SCAN+rVV10", "starting_structure": "a measured one from the Crystallography Open Database"}, "values": {"r²SCAN_gap_without_the_coupling_eV": 2.21, "r²SCAN_gap_with_the_coupling_eV": 2.21, "valence_top_at": "near k = (−0.17, 0.17, 0.33)", "conduction_bottom_at": "near k = (−0.46, 0.08, 0.08)", "valence_spin_splitting_meV": 0, "valence_spin_splitting_coefficient_α_eV_Å": 0, "conduction_spin_splitting_meV": 0, "conduction_spin_splitting_coefficient_α_eV_Å": 0}, "ground_state": {"method": "r²SCAN+rVV10", "program": "dft", "energy_above_hull_meV_per_atom": 274, "magnetic_order": "none"}, "notes_on_the_results": {"notes": ["Without the coupling, neither edge is a threefold level that lies clear of the other bands, so no split-off energy is given."]}, "run_times": {"this_property": ["r²SCAN single point, 2 runs (58 atoms): 14 s (18 k-points) and 36 s (75 k-points) on 16 vCPUs (Intel Xeon).", "r²SCAN single point with band energies, 3 runs (58 atoms, 18 k-points): from 16 s (bands at 15 k-points) to 42 s (bands at 95 k-points) on 16 vCPUs (Intel Xeon), summing to 89 s.", "r²SCAN+SOC single point with band energies (58 atoms, 18 k-points, with a search for the band edges over many further k-points): 42 s on 16 vCPUs (Intel Xeon).", "Together these used 48 vCPU-minutes."]}}